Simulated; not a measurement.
{"formula": "Sc4TiPd5", "space_group": "P4/mmm", "property": "optical response and colour of a metal", "method": {"name": "r²SCAN", "program": "dft", "known_error": "In our tests on 21 metals, its reflectance near 633 nm missed the measured one by 4 percentage points in the median, but by 19 to 28 in copper, TiN and AuAl₂, and in an earlier test by 38 in VN."}, "notes": ["The spectrum is that of independent particles, without local fields or spin–orbit coupling. The free electrons' damping isn't calculated, but taken as 0.1 eV. The transitions between bands are smeared by 0.1 eV, and their lifetimes, which would smooth peaks and dips, are left out.", "A reflectance is a flat surface's at normal incidence, and the colour is that of its mirror reflection in daylight. They and ε are means over polarisations. The film is free-standing and has that mean ε, and the sunlight is AM1.5G. The sphere is far smaller than the wavelength, and a value for a range is a mean over photon energy. The dip is the lowest clear local minimum from 390 to 750 nm, and its place is only rough.", "These are the figures of the magnetic order that is given, and can change much with that order. The plasma energy and colour can be far off if the moments are false.", "The lowest plasmon is taken as the first energy at which ε₁ rises through zero with an ε₂ under 2, or under 5 if that zero is sharp. The strongest peak of energy loss can lie far higher. Over 8 eV ε₁ often grazes zero, so the plasmon can be many eV wide, and another zero could have counted. Its energy hasn't been tested against measurement.", "The remaining notes are on the crystal's structure and ground state.", "r²SCAN can give a metal moments that are too large, or that the real one lacks, and can choose the wrong order."], "caution": "The crystal's structure or ground state is in some doubt; see the notes after the results.", "values": {"unscreened_plasma_energy_of_free_electrons_eV": 5.41, "least_unscreened_plasma_energy_over_polarisations_eV": 4.05, "polarisation_of_plasmon_and_onset": "across c", "lowest_plasmon_eV": 10.8, "interband_onset_eV": null, "reflectance_percent": {"450 nm": 25, "550 nm": 39, "633 nm": 59, "650 nm": 62}, "permittivity_at_633_nm": {"ε1": -5.3, "ε2": 5.9}, "dip_in_reflectance": {"wavelength_nm": 440, "reflectance_percent": 24}, "interband_ε2": {"0.5 eV": 63, "0.75 eV": 22, "1 eV": 21, "1.25 eV": 12, "1.5 eV": 8.8, "2 eV": 5.4, "3 eV": 5.4, "5 eV": 14}, "plasmonic_quality_−ε1/ε2_at_633_nm": 0.89, "colour_CIELAB": {"L*": 71, "a*": 11, "b*": 21, "C*": 24}, "sunlight_absorbed_by_an_opaque_piece_percent": 37, "daylight_through_a_10_nm_film_percent": 57, "width_of_hyperbolic_range_eV": 0.0, "absorption_of_a_small_sphere_in_water_um2_per_um3": {"400 to 700 nm": 30, "700 to 1350 nm": 5.8}, "mean_interband_ε2_from_800_to_2500_nm": 21}, "structure": {"cell": {"a": 3.276, "c": 16.264}, "sites": [["Sc", "2g", 0, 0, 0.1941], ["Sc", "2g", 0, 0, 0.3978], ["Ti", "1a", 0, 0, 0], ["Pd", "1d", 0.5, 0.5, 0.5], ["Pd", "2h", 0.5, 0.5, 0.0896], ["Pd", "2h", 0.5, 0.5, 0.2954]], "relaxed_in": "r²SCAN", "starting_structure": "a calculated one from the Alexandria database"}, "ground_state": {"method": "r²SCAN", "program": "dft", "energy_above_hull_meV_per_atom": 31, "magnetic_order": "ferromagnetic", "kind_of_order_is_decided_in_this_method": false}, "notes_on_the_results": {"notes": ["The free electrons' plasma energy is 5.41 eV (6.0 across c and 4.1 along c). The plasmon is given for light polarised across c, where the crystal conducts best. That polarisation's ε₁ first rises through zero at 2.36 eV, but with an ε₂ of 5.3 that is too damped to count as a plasmon. The lowest zero that is sharp, or has little loss, is the plasmon at 10.80 eV.", "Up to 8 eV, the mean ε₂ of the transitions between bands has a local peak of 18 at 4.7 eV. For light polarised across c, the ε₂ of the transitions between bands is already over 1 at 0.3 eV, the lowest energy that is looked at, so no onset is given. A clear window, in which it stays under 1 just above the plasmon, is looked for only where the plasmon lies under 5 eV.", "Between 0.5 and 5 eV, a small sphere of it in water absorbs with its most prominent peak at 2.16 eV, where its cross-section for each volume is 42 μm² per μm³ and ε is −2.5 + 5.2i for the polarisation that absorbs most. The sphere's plasmon needs ε₁ near −3.5 and a small ε₂.", "From 2.36 eV to 2.43 eV, ε₁ is negative for one polarisation and positive for another. But to count as hyperbolic it has to be larger in size than ε₂ in both, and no such range is 0.05 eV wide. Within that stretch it comes nearest at 2.40 eV, where ε is 0.35 + 5.5i across c and −0.30 + 5.2i along c.", "The remaining notes are on the crystal's structure and ground state.", "The magnetic order is undecided, since the lowest states are too close to rank with confidence."]}, "run_times": {"this_property": ["r²SCAN single point with independent-particle optics (10 atoms, 512 k-points, 128-point k-mesh for the optics, 180 bands, k·p interpolation between the k-points, spin-polarised): 93 s on 16 vCPUs (AMD EPYC)."]}}